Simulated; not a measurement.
{"formula": "BiRh2Te3", "space_group": "P-3m1", "property": "optical response and colour of a metal", "method": {"name": "r²SCAN+rVV10", "program": "dft", "known_error": "In our tests on 21 metals, its reflectance near 633 nm missed the measured one by 4 percentage points in the median, but by 19 to 28 in copper, TiN and AuAl₂, and in an earlier test by 38 in VN."}, "notes": ["The spectrum is that of independent particles, without local fields or spin–orbit coupling. The free electrons' damping isn't calculated, but taken as 0.1 eV. The transitions between bands are smeared by 0.1 eV, and their lifetimes, which would smooth peaks and dips, are left out.", "A reflectance is a flat surface's at normal incidence, and the colour is that of its mirror reflection in daylight. They and ε are means over polarisations. The film is free-standing and has that mean ε, and the sunlight is AM1.5G. The sphere is far smaller than the wavelength, and a value for a range is a mean over photon energy.", "Local fields would change ε most for light polarised perpendicular to its layers.", "The lowest plasmon is taken as the first energy at which ε₁ rises through zero with an ε₂ under 2, or under 5 if that zero is sharp. The strongest peak of energy loss can lie far higher. Over 8 eV ε₁ often grazes zero, so the plasmon can be many eV wide, and another zero could have counted. Its energy hasn't been tested against measurement."], "values": {"unscreened_plasma_energy_of_free_electrons_eV": 1.62, "polarisation_of_plasmon_and_onset": "none, as they are those of the mean ε", "lowest_plasmon_eV": 18.31, "interband_onset_eV": null, "reflectance_percent": {"450 nm": 55, "550 nm": 55, "633 nm": 54, "650 nm": 54}, "permittivity_at_633_nm": {"ε1": -0.44, "ε2": 20}, "interband_ε2": {"0.5 eV": 169, "0.75 eV": 103, "1 eV": 49, "1.25 eV": 31, "1.5 eV": 21, "2 eV": 20, "3 eV": 15, "5 eV": 6.2}, "plasmonic_quality_−ε1/ε2_at_633_nm": 0.02, "colour_CIELAB": {"L*": 79, "a*": -1, "b*": 0, "C*": 1}, "sunlight_absorbed_by_an_opaque_piece_percent": 38, "daylight_through_a_10_nm_film_percent": 23, "width_of_hyperbolic_range_eV": 0.0, "absorption_of_a_small_sphere_in_water_um2_per_um3": {"400 to 700 nm": 15, "700 to 1350 nm": 5.4}, "mean_interband_ε2_from_800_to_2500_nm": 68}, "structure": {"cell": {"a": 7.815, "c": 5.549}, "sites": [["Bi", "2d", "1/3", "2/3", 0.2795], ["Rh", "1a", 0, 0, 0], ["Rh", "3e", 0.5, 0, 0], ["Te", "6i", 0.1683, 0.8317, 0.7522]], "relaxed_in": "r²SCAN+rVV10", "starting_structure": "a calculated one from the Alexandria database"}, "ground_state": {"method": "r²SCAN+rVV10", "program": "dft", "energy_above_hull_meV_per_atom": 61, "magnetic_order": "none"}, "notes_on_the_results": {"notes": ["The mean ε₁ first rises through zero at 6.22 eV, but with an ε₂ of 4.0 that is too damped to count as a plasmon. With such a loss a zero counts only if its width is under a fifth of its energy, and this one's width is 3.21 eV. The lowest zero that is sharp, or has little loss, is the plasmon at 18.31 eV.", "Up to 8 eV, the mean ε₂ of the transitions between bands has local peaks of 170 at 0.6 eV and 4.9 at 6.8 eV. It is already over 1 at 0.3 eV, the lowest energy that is looked at, so no onset is given. A clear window, in which it stays under 1 just above the plasmon, is looked for only where the plasmon lies under 5 eV.", "At 633 nm, by axis, ε is −3.5 + 22i across c and 5.6 + 16i along c. Depending on the polarisation, it reflects 58% across c and 46% along c, a contrast of 13 points by the unrounded values.", "The absorption of a small sphere of it in water has no strong, clear peak between 0.5 and 5 eV, but rises to 93 μm² per μm³ by 5 eV. The sphere's plasmon needs ε₁ near −3.5 and a small ε₂.", "From 1.40 eV to 2.75 eV, ε₁ is negative for one polarisation and positive for another, and that is the widest of several such stretches. But to count as hyperbolic it has to be larger in size than ε₂ in both, and no such range is 0.05 eV wide. Within that stretch it comes nearest at 2.40 eV, where ε is −6.4 + 20i across c and 4.2 + 16i along c.", "The remaining notes are on the crystal's structure and ground state.", "Spin–orbit coupling takes the ground state's density of states at the Fermi level from 0.19 to 0.25 per eV per atom."]}, "run_times": {"this_property": ["r²SCAN+rVV10 single point with independent-particle optics (12 atoms, 243 k-points, 199 bands, k·p interpolation between the k-points): 2.5 min on 4 vCPUs (Intel Xeon)."]}}